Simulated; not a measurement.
{"film": "amorphous In–Ga–Zn oxide (In:Ga:Zn = 1:4:1)", "defect": "one added H", "method": "Plane-wave PAW DFT in VASP 6.6.1, with the potentials In_d, Ga_d_GW, Zn, O and H, at 450 eV, in a periodic amorphous cell of about 72 metal atoms, made self-consistent at the one k-point (¼, ¼, ¼). Each run begins with a rough one in PBEsol, which in a charged cell gives a BRMIX warning, as it starts from neutral atoms. Every run is a single point at a structure that r²SCAN relaxed in our DFT code, in a cell that a learned potential had quenched. A defect's structure is a minimum from a search about one site. It needn't be the lowest there, nor its charge the stable one. The cell has one defect for about 100 O, and a uniform background cancels any charge. Its O are matched to the perfect film's by the least movement, which also names any vacant site, and a distance from the defect is from the nearest of that site and its H. r²SCAN and LAK are meta-GGAs, and HSE06 is a screened hybrid. A shift is a core electron's binding energy, as XPS sees it, less its element's mean in the perfect cell. An initial-state shift has no hole, and is that of the depth of r²SCAN's 1s level, for the metals too. A shift with the hole comes from the cost in total energy of taking an electron from one atom's O 1s, In 3d, Ga 2p or Zn 2p shell and out of the cell, while the valence electrons relax, without spin, and the atoms and the other core electrons are held. That cost less the 1s level's depth is set against its mean over eight O, or two atoms of that metal, drawn at random from the perfect cell, and the difference is added to the initial-state shift. A defect's cell is aligned with the perfect one on the levels of the half of the atoms that lie furthest from the defect. The atoms described are any hydroxyl's O, the nearest metal to any H on metal and, where electrons are trapped, the nearby metal or pair of metals whose spheres gain most s electrons in r²SCAN. Beside an H, those must also match the metals that hold the electrons in our DFT code. If that leaves no O or no metal, the most changed one is added, which is that within 4 Å whose 1s level the defect moves most, up or down. In, Ga and Zn count as bonded to O within 2.65, 2.35 and 2.5 Å, and to H within 2.45, 2.2 and 2.25, and H to O within 1.3.", "film's_making": "The film is modelled by 8 cubic, periodic and stoichiometric cells of 174 atoms, with no surface and no hydrogen of their own. A learned potential cooled each from a melt, at 10 K/ps from 1,900 to 700 K, at no pressure. r²SCAN relaxed the cells to zero pressure, though a cube keeps a shear stress of about 1 GPa, and aged them: it put a vacancy (neutral, and +2) or a proton at each O, or a hydride beside each metal atom, relaxed, undid that and relaxed again, and kept any form that was over 0.04 eV lower with no O–O or metal–metal bond. A wider search can still find lower ones. A sputtered or ALD film isn't made so, and its structure may differ.", "known_errors": "An initial-state shift can have the wrong sign beside a defect: in our first 450 or so defects, r²SCAN's hole added 0.4 to 1.0 eV at a hydroxyl, and took 0.3 to 1.0 eV from a metal with trapped electrons, 0.2 ± 0.1 from a hydride's metal and 0.1 ± 0.2 from an O beside a vacancy. Beside a charged defect that was alone, with no free carriers, the shifts would be roughly 0.2 eV higher for each positive charge and lower for each negative one, which can be 100% of them, and that isn't added. The few drawn atoms leave the zero of the shifts with a hole unsure by about 0.04 eV, or 8% of a shift of 0.5 eV. In five defects' cells, a cutoff of 600 eV or four k-points moved r²SCAN's shifts by at most 0.01 eV, or 2% of their mean size. Between gases, such shifts were within about 5% of those of PySCF with all electrons, though each metal had only two or three gases. No larger cell was tried, and no second code has repeated a film.", "lab_check": "Against hydroxyls' measured O 1s shifts in eight crystalline hydroxides and oxyhydroxides, r²SCAN's were 14% (0.16 eV) off on average, mostly too small, which passes our bar of 25%. LAK's and HSE06's were 12% off. In amorphous InGaZnO₄, ZnGa₂O₄ and ZnAl₂O₄, seven separations of O 1s from a metal's line, less the same in that metal's own oxide, were 92% (0.23 eV) off in r²SCAN, which misses that bar, though the sources themselves scatter by 0.1 to 0.3 eV. The shifts of metal–metal bonds in GaSe and InSe had the right sign and were 33% too small, but are too few for a test. No shift at a vacancy or a hydride was checked.", "series": "XPS shifts: added H atoms in amorphous In–Ga–Zn oxide (In:Ga:Zn = 1:4:1)", "cell": {"name": "cell 6, site 126", "atoms_with_no_defect": "In12 Ga48 Zn12 O102", "side_Å": 13.08, "film's_density_g/cm³": 5.53}, "charge": "−1", "hydrogen_is": "a hydroxyl", "atoms_within_4_Å_of_the_defect_or_described_below,_by_their_numbers_in_this_cell,_xyz_in_Å": "H 174: 0.00 0.00 0.00; O 135: -0.50 0.73 -0.40; Ga 18: 0.36 0.66 -2.30; Ga 48: 0.64 2.34 0.37; In 11: -2.51 0.00 0.38; O 75: 0.93 -1.10 -2.16; O 116: 1.06 -0.61 2.38; O 149: 1.54 1.83 -1.29; O 153: -0.35 2.06 1.92; O 126: 2.26 1.94 1.21; Ga 58: 0.52 0.97 3.14; O 161: 3.35 -0.41 -0.09; Ga 36: 0.00 -2.14 2.71; O 80: -1.46 1.03 -2.98; O 114: 0.05 -3.27 1.24; O 97: -2.16 -2.26 -1.79; Ga 22: 3.34 1.45 -0.27; O 91: -1.60 -1.34 3.11; In 5: -1.67 -3.43 0.00; In 10: 3.12 -1.04 1.96; In 0: 3.00 -1.70 -1.71; O 72: -3.07 1.55 1.83; In 1: -0.36 -2.63 -2.97", "about_this_form": ["This form is a minimum in r²SCAN, but not in HSE06. Relaxing it in HSE06 in our DFT code led to another structure, with a move of 0.8 Å and a formation energy about 0.1 eV lower. All values here, HSE06's included, are at r²SCAN's structure.", "Its H is bonded as at charge +1, and metals nearby trap the two further electrons. Except in Ga-rich films with no In, such forms nearly always lie over their site's form at +1 in HSE06, even with the Fermi level at the conduction edge.", "The film doesn't go back once this defect is undone, so its changes include a lasting rearrangement."], "atoms": [{"line": "O 1s of atom 135", "is": "a hydroxyl's O", "neighbours_(and_how_many_O_each_metal_has)": "Ga at 2.08 Å (5 O), Ga at 2.12 Å (5 O), In at 2.28 Å (3 O); H at 0.974 Å", "from_the_defect_Å": 0.97, "in_the_perfect_film": "Ga at 1.92 Å (5 O), Ga at 1.93 Å (5 O), In at 2.04 Å (5 O)", "moved_from_there_Å": 0.67, "initial-state_shift_in_r²SCAN_eV": 1.06, "of_which_the_change_from_the_perfect_film_eV": 1.11, "shift_with_the_hole_eV": {"r²SCAN": 1.33, "LAK": 1.43, "HSE06": 1.33}}, {"line": "In 3d of atom 11", "is": "a metal with a share of the trapped electrons", "neighbours": "O at 2.16, 2.20 and 2.28 Å; nearest metal Ga at 2.83 Å", "from_the_defect_Å": 2.54, "in_the_perfect_film": "O at 2.04, 2.04, 2.14, 2.18 and 2.44 Å; nearest metal Ga at 3.21 Å", "moved_from_there_Å": 0.72, "s_electrons_gained_in_r²SCAN": 0.28, "initial-state_shift_in_r²SCAN_eV": 0.06, "of_which_the_change_from_the_perfect_film_eV": -0.53, "shift_with_the_hole_eV": {"r²SCAN": -0.7, "LAK": -0.63, "HSE06": -0.77}}], "other_atoms_within_4_Å": {"columns": "the atom (and its neighbours), its distance from the defect in Å, its initial-state shift in r²SCAN, and the change in that from the perfect film, in eV", "rows": ["Ga 18 (5 O) 2.42 0.02 0.24", "Ga 48 (5 O) 2.45 0.05 0.27", "O 75 (In2Ga) 2.60 -0.46 -0.16", "O 116 (InGa2) 2.68 0.45 -0.01", "O 149 (Ga3Zn) 2.72 0.09 0.20", "O 153 (InGa2, was In2Ga2) 2.84 -0.10 -0.40", "O 126 (Ga2Zn) 3.21 -0.30 0.02", "Ga 58 (4 O) 3.33 0.17 -0.05", "O 161 (In2Ga) 3.37 0.14 0.01", "Ga 36 (4 O) 3.45 -0.05 -0.06", "O 80 (Ga3) 3.48 0.35 0.29", "O 114 (InGa2) 3.50 0.29 0.14", "O 97 (In2Ga) 3.60 0.01 -0.12", "Ga 22 (5 O) 3.65 0.08 0.12", "O 91 (Ga2, was InGa2) 3.74 -0.52 -1.39", "In 5 (5 O) 3.81 0.30 0.10", "In 10 (5 O) 3.83 0.19 0.01", "In 0 (5 O, was 4 O) 3.85 0.24 0.04", "O 72 (In2Ga) 3.90 -0.48 -0.35", "In 1 (6 O) 3.99 -0.28 -0.07"]}, "initial-state_shifts_in_r²SCAN_of_the_cell's_101_O_other_than_a_hydroxyl's": {"mean_change_from_the_perfect_film_of_the_11_within_4_Å_eV": -0.16, "greatest_eV": {"here": 0.85, "at_the_same_sites_in_the_perfect_film": 0.88}, "number_over_+0.8_eV": {"here": 1, "at_the_same_sites_in_the_perfect_film": 1}}, "rough_addition_to_the_shifts_beside_the_defect_if_it_were_alone,_with_no_background_or_free_carriers,_as_a_point_charge_in_the_film's_calculated_static_permittivity_eV": -0.22, "mean_seconds_for_one_hole_on_16_vCPUs,_with_the_last_two_starting_from_r²SCAN's_orbitals": {"the start in PBEsol": 250, "r²SCAN": 398, "LAK": 421, "HSE06": 2782}, "run_times": ["r²SCAN ground state, with core levels and field gradients, in VASP, 2 runs (174 to 175 atoms): 579 to 879 s each on 16 vCPUs (AMD EPYC, Intel Xeon).", "single points with a core hole in r²SCAN, then LAK, then HSE06, in VASP, 2 runs (175 atoms): 3,578 to 4,126 s each on 16 vCPUs (AMD EPYC, Intel Xeon).", "LAK ground state, with core levels and field gradients, in VASP (175 atoms): 967 s on 16 vCPUs (AMD EPYC).", "HSE06 ground state, with core levels and field gradients, in VASP (175 atoms): 3,740 s on 16 vCPUs (Intel Xeon)."]}